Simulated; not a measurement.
{"fragment": "Ni(CH3CH(CH3)NCHCHNC(CH3)CH3)(iPr-dad)", "formula": "NiC16H31N4", "covered_by": "Si*, 20 in the cell, or 13.0 a nm²", "abbreviations": {"iPr-dad": "1,4-diisopropyl-1,4-diazabutadiene, C8H16N2"}, "face": "NiSi(111)", "about": "Part of a network of reactions for the thermal atomic layer deposition of NiSi on itself. The slab was cut from the crystal at rev-vdW-DF2's lattice (a = 5.156, b = 3.364, c = 5.600 Å), and is 8.2 Å thick, with its lowest 57% of atoms held and Ni and Si outermost. In rev-vdW-DF2 it had the lowest surface energy, by only 1 to 3%, of 39 endings of 9 low-index faces that aren't polar, each in its smallest cell, at chemical potentials midway between those of the film's equilibria with its two neighbouring solids. In rev-vdW-DF2's tests of this slab with Cl, CO and an adatom, a finer k-mesh than the energies' moved an energy of adsorption by up to 0.01 eV (0.8%), a wider cell (where the site was the same) by 0.009 eV (0.7%), and more held layers by 0.03 eV (2.3%), where the percentages are of those energies' mean size.", "method": "Plane-wave PAW DFT in our DFT code. rev-vdW-DF2 made the structures and vibrations, from starts that learned potentials proposed, and r²SCAN+rVV10, optB88-vdW and RPBE are single points on those structures. optB88-vdW is close kin to rev-vdW-DF2, so their agreement shows little. RPBE has no dispersion, so it binds large fragments too weakly, to the slab and to each other. A star marks what is adsorbed. Energies are electronic, with no zero-point energy unless they say so. PET-MAD ran with D3 dispersion. The slab is Ni56Si64, with its lowest 68 atoms held, in a cell of 1.54 nm² by 30 Å, with a dipole correction. Its k-mesh is 2×2 shifted for structures and 3×3 shifted for energies, which are extrapolated from a Gaussian smearing of 0.2 eV. Each energy had a search for lower electronic states. rev-vdW-DF2's also tested for a magnet, and the other methods have spin only where it found one. In a bond or a structure the slab's atoms are marked (s) and the layer's (l), and z is from the slab's highest atom under the layer alone. Atoms count as bonded within 1.22 times the sum of their covalent radii plus 0.1 Å, and hollows of different stacking aren't told apart. Wavenumbers are with the slab held still, so by the reduced mass the stretch of a bond to one of its atoms is too low, by up to about half where that atom is much the lighter. The layer is held still too, so the stretch of a heavy atom's bond to one of its light atoms can be several times too low. The layer serves as the surface. Its atoms stay near their places in the lowest arrangement found in which all touch the slab, and none of the slab's moves by over about 1.8 Å. Each energy is taken against that layer alone. Whatever the equation names is added to the whole layer. Whether such a layer would form, or last at a process's temperature, isn't tested here.", "the_layer_alone_in_rev-vdW-DF2": {"copies_by_their_bonds": {"Si to 2 Si": 5, "Si to 1 Ni and 1 Si": 5, "Si to 1 Ni and 2 Si": 4, "Si to 2 Ni and 1 Si": 3, "Si to 1 Si": 2, "Si to 1 Ni and 3 Si": 1}, "contacts_of_bonding_length_between_copies": {"Si–Si": 28}}, "known_errors": ["Against 9 binding energies of H, O and small molecules on Ru, Rh and Ir, derived from measurements, the mean absolute error was 0.33 eV (29% of the mean size) in rev-vdW-DF2, 0.49 (43%) in r²SCAN+rVV10, 0.33 (29%) in optB88-vdW and 0.29 (25%) in RPBE. In rev-vdW-DF2, all of them were too strong. RPBE's error is mostly that of NH₃ and two alkanes, which it binds too weakly or not at all. In rev-vdW-DF2, 7 differences between them of over 0.2 eV (0.61 on average) were 25% off, and 100% had the right sign. So rev-vdW-DF2 missed our pass mark (0.2 eV and 25%, with differences under 50% off and 85% right in sign). Trends between faces are barely tested. No measured case had a halogen, a precursor or a large ligand, or was on Mo or a compound.", "In all 26 whole reactions that were checked against tabulated enthalpies (of metal halides, carbonyls and RuO₄), all four methods put the way from the gaseous precursor to the film too far uphill, by a mean 1.6 to 1.9 eV a molecule (47% to 57% of the mean size). Their spread doesn't show this error, and how it's shared among the steps is unknown.", "That check is of clean faces. Among spectators only two values were checked, water's binding among O on Ru and CO's barrier to burning among O on Rh (with 0.44 of a layer, against the measured 0.5), and the mean absolute error was 0.18 eV (20% of the mean size) in rev-vdW-DF2, 0.33 (37%) in r²SCAN+rVV10, 0.18 (21%) in optB88-vdW and 0.27 (30%) in RPBE. These are too few for a pass.", "A lower arrangement may exist. A fragment that is no step's reactant has seldom had such a start.", "Of 161 random states and tops on covered faces, a search twice as long from another seed found one lower by over 0.1 eV for 29 (18%), by 1.12 eV at most, and only a higher one for 25. It found one for 1 of the 2 that had none.", "In 14 random cases with no spin in the narrower cells, VASP's r²SCAN+rVV10 gave the saddles' heights over their two ends within 0.008 eV of this program's on average (1.0% of their mean size), and 0.04 eV at worst."], "search": "The learned potential PET-MAD relaxed 112 starts, and then 96 changes to the lowest. Another learned potential relaxed the lowest again, with more starts. DFT relaxed 2 of the proposed structures.", "reaction": "Ni(solid) + 16 CH4(g) + 4 NH3(g) → Ni(CH3CH(CH3)NCHCHNC(CH3)CH3)(iPr-dad)* + 22.5 H2(g)", "its_energy_eV": {"covered": {"rev-vdW-DF2": 13.3, "r²SCAN+rVV10": 15.38, "optB88-vdW": 12.7, "RPBE": 19.83, "range": "7.13 eV, 47% of their mean size (2.68 eV without RPBE)", "signs": "agree"}, "clean": {"rev-vdW-DF2": 11.97, "r²SCAN+rVV10": 13.71, "optB88-vdW": 11.49, "RPBE": 18.69}}, "rise_from_the_clean_face_eV": {"rev-vdW-DF2": 1.33, "r²SCAN+rVV10": 1.67, "optB88-vdW": 1.21, "RPBE": 1.14, "range": "0.53 eV, 40% of their mean size (0.46 eV without RPBE)", "signs": "agree"}, "in_rev-vdW-DF2": {"bonded": "Ni to 3 Si; N to 1 Si (×2); C to 1 Si", "bonded_on_the_clean_face": "Ni to 1 Ni and 3 Si; N to 1 Ni; N to 1 Si (×2)", "bonds_to_the_slab_Å": {"Ni1–Si(l)": [2.3, 2.38, 2.45], "N12–Si(l)": [1.76], "N17–Si(l)": [1.84], "C32–Si(l)": [1.98]}, "own_bonds_Å": {"C2–C6": 1.53, "C6–C8": 1.53, "C6–N12": 1.46, "Ni1–C13": 2.21, "N12–C13": 1.42, "C13–C15": 1.4, "C15–N17": 1.36, "N17–C18": 1.48, "C18–C20": 1.53, "C18–C24": 1.53, "C28–C32": 1.53, "C32–C33": 1.53, "C32–N37": 1.43, "N37–C38": 1.3, "C38–C40": 1.45, "Ni1–N42": 2.0, "C40–N42": 1.3, "N42–C43": 1.5, "C43–C45": 1.52, "C43–C49": 1.53}, "bader_charge_e": -2.1, "bader_charges_e": {"Ni1": 0.09, "C2": 0.01, "C6": 0.38, "C8": 0.02, "N12": -1.41, "C13": 0.24, "C15": 0.4, "N17": -1.38, "C18": 0.34, "C20": 0.01, "C24": 0.02, "C28": 0.01, "C32": -0.17, "C33": 0.02, "N37": -1.09, "C38": 0.58, "C40": 0.59, "N42": -1.08, "C43": 0.32, "C45": 0.01, "C49": 0.02}, "work_function_eV": {"the_layer_alone": 4.51, "with_it": 3.42}, "structure_Å": "Ni1 0.00 0.00 3.18; C2 3.86 -2.40 5.12; H3 3.46 -3.22 4.52; H4 4.83 -2.72 5.54; H5 3.18 -2.21 5.97; C6 4.04 -1.14 4.27; H7 4.69 -1.41 3.41; C8 4.74 -0.03 5.06; H9 5.72 -0.39 5.42; H10 4.14 0.27 5.93; H11 4.91 0.85 4.42; N12 2.79 -0.68 3.67; C13 1.77 -0.14 4.49; H14 1.35 -0.77 5.29; C15 1.57 1.24 4.61; H16 1.00 1.59 5.48; N17 2.07 2.19 3.77; C18 2.32 3.55 4.30; H19 2.47 4.18 3.41; C20 1.15 4.14 5.09; H21 0.21 4.07 4.52; H22 1.01 3.64 6.06; H23 1.35 5.20 5.29; C24 3.61 3.58 5.12; H25 3.82 4.61 5.46; H26 3.52 2.94 6.01; H27 4.46 3.23 4.53; C28 -1.83 -5.03 5.19; H29 -1.58 -6.10 5.05; H30 -1.94 -4.84 6.27; H31 -2.81 -4.87 4.71; C32 -0.72 -4.16 4.60; C33 0.65 -4.59 5.11; H34 0.87 -5.63 4.83; H35 0.69 -4.51 6.21; H36 1.44 -3.95 4.70; N37 -0.86 -2.74 4.70; C38 -2.01 -2.20 4.95; H39 -2.90 -2.79 5.21; C40 -2.20 -0.77 5.05; H41 -3.07 -0.48 5.66; N42 -1.42 0.17 4.58; C43 -1.70 1.54 5.11; H44 -0.99 2.19 4.59; C45 -3.10 2.03 4.77; H46 -3.89 1.48 5.30; H47 -3.28 1.94 3.69; H48 -3.20 3.10 5.04; C49 -1.44 1.60 6.62; H50 -2.21 1.05 7.17; H51 -0.46 1.17 6.88; H52 -1.46 2.65 6.95; Si(l) 2.07 -0.66 2.06; Si(l) -0.92 -0.75 1.22; Si(l) -0.40 1.80 1.68; Si(l) 2.14 1.79 1.97; Si(l) -0.75 -4.22 2.63"}, "doubts": ["Some of these results are doubtful; see the notes after them."], "notes_on_the_results": {"doubts": ["Ni(CH3CH(CH3)NCHCHNC(CH3)CH3)(iPr-dad)* moves an atom of the slab or the layer by 0.76 Å, so it doesn't simply lie on the face as that was cut."]}, "run_times": ["a search for a fragment's layers with the learned potential PET-MAD (148 atoms): 4,664 s on 16 vCPUs (AMD EPYC).", "anneals by molecular dynamics, and relaxations with a learned potential, and not DFT (140 atoms): 184 s on one shared H100.", "relaxations with a learned potential, and not DFT, 2 runs (140 to 192 atoms): 2 to 73 s each on one shared H100.", "rev-vdW-DF2 relaxation of a slab in our DFT code, 7 runs (140 to 192 atoms): 182 to 2,018 s each on 16 vCPUs (AMD EPYC, Intel Xeon).", "rev-vdW-DF2 single point on a slab in our DFT code, with a search for lower electronic states, 3 runs (140 atoms): 132 to 798 s each on 16 vCPUs (AMD EPYC, Intel Xeon).", "a search for a fragment's poses with the learned potential PET-MAD (192 atoms): 2,413 s on 16 vCPUs (AMD EPYC).", "r²SCAN+rVV10 single point on a slab in our DFT code, with a search for lower electronic states, 2 runs (140 to 192 atoms): 578 to 778 s each on 16 vCPUs (Intel Xeon).", "optB88-vdW single point on a slab in our DFT code, with a search for lower electronic states, 2 runs (140 to 192 atoms): 92 to 113 s each on 16 vCPUs (AMD EPYC).", "RPBE single point on a slab in our DFT code, with a search for lower electronic states, 2 runs (140 to 192 atoms): 90 to 105 s each on 16 vCPUs (AMD EPYC, Intel Xeon).", "a run of our DFT code that needed more memory (192 atoms): 290 s on 16 vCPUs (AMD EPYC).", "rev-vdW-DF2 single point on a slab in our DFT code, with a search for lower electronic states (192 atoms): 1,075 s on 32 vCPUs (Intel Xeon).", "rev-vdW-DF2 force constants of an adsorbate by finite differences in our DFT code, 9 runs (192 atoms): 1,137 to 3,886 s each on 16 vCPUs (AMD EPYC, Intel Xeon)."]}